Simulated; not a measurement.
{"formula": "GdScO3", "space_group": "Pnma", "property": "relaxed structure and ground state", "method": {"name": "PBEsol", "program": "dft", "in_general": "The crystal is relaxed with density functional theory in a plane-wave PAW code, using PBEsol, a GGA functional, with spin. DFT starts from a learned potential's guess (PET-MAD or PET-OMat) where that lies near the starting structure, and from the starting structure too where the guess goes far. A few collinear magnetic orders are tried wherever a moment survives, and the relaxation keeps the starting symmetry unless such an order lowers it. All this is at 0 K, for perfectly ordered crystals, without zero-point energy, spin–orbit coupling, a Hubbard U or long-range dispersion forces."}, "values": {"volume_Å3_per_atom": 12.3, "density_g_per_cm3": 6.76, "formation_energy_eV_per_atom": -3.595, "band_gap_eV": 3.46, "least_direct_gap_eV": 3.46, "magnetic_order": "antiferromagnetic", "net_spin_moment_μB_per_formula_unit": 0.0, "largest_atomic_spin_moment_μB": 6.77}, "structure": {"cell": {"a": 5.717, "b": 7.899, "c": 5.446}, "sites": [["Gd", "4c", 0.0611, 0.25, 0.4812], ["Sc", "4a", 0, 0, 0], ["O", "4c", 0.4489, 0.25, 0.6235], ["O", "8d", 0.1955, 0.5647, 0.6932]], "relaxed_in": "PBEsol", "starting_structure": "a measured one from the Crystallography Open Database", "before_relaxation": {"space_group": "Pnma", "cell": {"a": 5.742, "b": 7.926, "c": 5.482}, "sites": [["Gd", "4c", 0.0594, 0.25, 0.4839], ["Sc", "4a", 0, 0, 0], ["O", "4c", 0.4494, 0.25, 0.6201], ["O", "8d", 0.1956, 0.5623, 0.6927]]}}, "measured": ["Measured at an unlisted temperature: a = 5.742 Å, b = 7.926 Å and c = 5.482 Å (Zhurnal Neorganicheskoi Khimii 32, 2087, 1987; COD 1539552). The relaxed volume is 1.4% smaller. In the measured cell, the relaxed fractional coordinates put every atom within 0.02 Å of its measured place."], "notes_on_the_results": {"notes": ["Relaxed GdScO₃: space group Pnma, 20 atoms in the primitive cell, 12.30 Å³ per atom, 6.76 g/cm³", "Neighbours: Gd has 8 O at 2.25 to 2.85 Å [1 more O at 3.36 Å]. Sc has 6 O (2 at 2.07, 2 at 2.10 and 2 at 2.11 Å) [ScO₆ octahedron]. O1 has 2 Sc at 2.11 Å and 2 Gd at 2.25 and 2.35 Å. O2 has 2 Sc at 2.07 and 2.10 Å and 3 Gd (1 at 2.28, 1 at 2.56 and 1 at 2.85 Å). The shortest Gd–Sc distance is 3.19 Å, Gd–Gd 3.81 Å and Sc–Sc 3.95 Å.", "Formation energy: −3.595 eV per atom, from hcp Gd (space group P6_3/mmc, antiferromagnetic in PBEsol, unlike the real metal), hcp Sc (space group P6_3/mmc) and O₂ molecules.", "Magnetism: antiferromagnetic, with no net moment. Spins are opposed in all of the Gd–Gd pairs at 3.81 Å and in all at 4.02 Å. The spins form alternating (110) layers, 2.3 Å apart. The pairs that O bridges at over 140° are Gd–O–Gd at 5.26 Å (154°), all parallel. The moments within atomic spheres, whose radii are about 0.4 of each atom's shortest bond and so grow with it, are Gd ±6.77 μB.", "This is the lowest state found from 14 collinear starts. On the structure relaxed from parallel spins, rougher runs with fewer k-points give the states these energies in meV per Gd, by the share of Gd–Gd pairs that are opposed: this order (all at 3.81 Å, all at 4.02 Å, all at 4.09 Å and none at 5.26 Å), −3.1; all at 3.81 Å, half at 4.02 Å, all at 4.09 Å and half at 5.26 Å, −2.6; all at 3.81 Å, none at 4.02 Å, all at 4.09 Å and all at 5.26 Å, −2.1; half at 3.81 Å, all at 4.02 Å, half at 4.09 Å and half at 5.26 Å, −2.1; parallel, 0. With the full k-points, and relaxed only where that promised a gain, this state lies 3.1 meV per Gd below parallel spins. This order promised next to none, so its structure is the one to which the parallel start relaxed. The list leaves out further states, from −1.8 up.", "Band gap (PBEsol): 3.46 eV, direct, at Γ."]}, "run_times": {"this_calculation": ["PBEsol single point, 18 runs (spin-polarised): from 7 s (20 atoms, 24 k-points, light settings) to 56 s (20 atoms, 150 k-points) on 4 vCPUs, summing to 5.6 min.", "PBEsol single point, 2 runs (spin-polarised): 25 s (40 atoms, 16 k-points, light settings) and 28 s (20 atoms, 150 k-points) on 16 vCPUs (Intel Xeon).", "PBEsol relaxation (20 atoms, 36 k-points, spin-polarised, 6 steps): 10 s on 16 vCPUs (AMD EPYC).", "PBEsol single point with band energies (20 atoms, 150 k-points, bands at 70 k-points, spin-polarised): 35 s on 16 vCPUs (Intel Xeon).", "PBEsol single point with band energies (20 atoms, 150 k-points, bands at 4 k-points, spin-polarised): 41 s on 4 vCPUs (AMD EPYC).", "Together these used 51 vCPU-minutes."]}}